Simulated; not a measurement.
{"formula": "Mg6Se5S", "space_group": "C2/m", "property": "doping limits", "method": {"name": "r²SCAN supercells of the charged native defects, at one k-point, corrected for their size, and set against HSE06's band edges", "program": "VASP 6.6.1, with our DFT code for the band edges and the permittivity, and pydefect 0.10.1 for the correction", "known_error": "Where two crystals' limits differed by 0.75 eV or more, the one with the lower value had reached the higher measured carrier density in 26 of 26 p-type pairs, mostly against three oxides, and 36 of 47 n-type ones, and in wide gaps the limits can be too hopeful by 0.7 eV or more."}, "notes": ["The limits are from vacancies of Mg, Se and S; interstitial Mg, Se and S; the antisites S on Mg, Se on Mg, Mg on S and Mg on Se. Net charges are in brackets, with any spin. With its electrons paired, each is taken at its usual charges, or, if it has none, at growing charges of both signs, up to one that is too great for it, and beyond 4 only as far as its ions' full charges lead. Unpaired electrons are tried where one of those states has a level for them. A listed state needn't be the defect's stable one anywhere in the gap, and at a high charge may include carriers that the host traps beside it. The supercell has 48 atoms, and its images lie 10.2 Å apart. There, at one mean-value k-point, away from Γ, VASP relaxed 105 defect structures with PBEsol, and then, with r²SCAN, each defect's best at each charge that it held. A relaxation stops, often at its first step in the second functional, once it is predicted to gain under 4 meV more in the first or 8 meV in the second, and that gain is counted. One that runs out of steps may have up to 50 meV left. The size correction (after Kumagai and Oba) uses a static permittivity of 17.1 to 17.2 by axis.", "A limit is the Fermi level at which the first of these native defects costs nothing, and says nothing of whether a dopant dissolves or is shallow.", "The remaining notes are on the crystal's structure and ground state.", "The gap in r²SCAN is typically 20 to 30% too narrow, by our tests."], "caution": "Some of these results are doubtful; see the notes after them.", "structure": {"cell": {"a": 6.65, "b": 11.519, "c": 6.648, "beta": 109.47}, "sites": [["Mg", "4i", 0.2573, 0, 0.7463], ["Mg", "8j", 0.2447, 0.3375, 0.7469], ["Se", "2a", 0, 0, 0], ["Se", "4g", 0, 0.3331, 0], ["Se", "4h", 0, 0.1669, 0.5], ["S", "2d", 0, 0.5, 0.5]], "relaxed_in": "r²SCAN", "starting_structure": "a calculated one from the Alexandria database"}, "values": {"host_band_gap_eV": 2.78, "p_type_limit_above_valence_band_eV": -0.02, "n_type_limit_below_conduction_band_eV": -0.18, "growth_for_these_limits": "the best for each doping"}, "ground_state": {"method": "r²SCAN", "program": "our DFT code", "energy_above_hull_meV_per_atom": 16, "magnetic_order": "none"}, "notes_on_the_results": {"notes": ["Aligned by the mean electrostatic potential, HSE06's valence-band top lies 0.34 eV below r²SCAN's, and its conduction-band bottom 0.10 eV below r²SCAN's, whose gap is 2.54 eV with the supercell's settings. The chemical potentials are bounded by the crystal's competing phases, calculated in our DFT code with r²SCAN at 0 K. Any lower form of its own formula is ignored. These energies put the crystal 16 meV per atom above its competing phases of other formulas, which is within the functional's error, so it is taken as level with them, which narrows the chemical potentials' range or fixes them.", "p-type limit: −0.02 eV, counted from the valence-band top into the gap, and so inside the band. Only with the Fermi level there would the Se vacancy (2+) and Se on Mg (2+) cost nothing. In a gap this wide, the error in that edge leaves it open whether p-type doping is hindered. This is with chemical potentials, counted from the elements at 0 K, of −2.87 eV for Mg, −0.08 eV for Se and −0.49 eV for S, in equilibrium with solid MgS from the Materials Project and solid MgSe from the Materials Project.", "In that growth, with the Fermi level at the valence-band top, the formation energies, in the order in which the donors would pin it, are 0.04 eV for the Se vacancy (2+), 0.04 eV for Se on Mg (2+), 0.05 eV for the S vacancy (2+), 1.12 eV for S on Mg (2+), 2.55 eV for Mg on Se (4+), 1.32 eV for interstitial Mg (2+), 2.86 eV for Mg on S (4+), 3.23 eV for Mg on Se (3+, spin 1/2), 3.42 eV for Mg on S (3+, spin 1/2), 1.21 eV for Se on Mg (+, spin 1/2), 1.93 eV for S on Mg (+, spin 1/2), 2.15 eV for the S vacancy (+, spin 1/2), 2.17 eV for the Se vacancy (+, spin 1/2), 4.42 eV for Mg on Se (2+), 4.59 eV for Mg on S (2+), 3.91 eV for interstitial Mg (+, spin 1/2), 6.88 eV for Mg on Se (+, spin 1/2) and 6.91 eV for Mg on S (+, spin 1/2). Around the Se vacancy (2+), its 6 nearest Mg (at first 2.70 to 2.77 Å away) move about 0.3 Å outwards.", "n-type limit: −0.18 eV, counted from the conduction-band bottom into the gap, and so inside the band. Only with the Fermi level there would the Mg vacancy (2−) cost nothing. In a gap this wide, the error in that edge leaves it open whether n-type doping is hindered. This is with chemical potentials, counted from the elements at 0 K, of 0.00 eV for Mg, −2.95 eV for Se and −3.35 eV for S, in equilibrium with elemental Mg, solid MgS from the Materials Project and solid MgSe from the Materials Project.", "In that growth, with the Fermi level at the conduction-band bottom, the formation energies, in the order in which the acceptors would pin it, are 0.37 eV for the Mg vacancy (2−), 5.73 eV for S on Mg (4−), 6.01 eV for Se on Mg (4−), 3.02 eV for the Se vacancy (2−), 3.06 eV for the S vacancy (2−), 7.22 eV for Mg on Se (4−), 7.27 eV for Mg on S (4−), 6.10 eV for S on Mg (3−, spin 1/2), 6.19 eV for Se on Mg (3−, spin 1/2), 2.18 eV for the S vacancy (−, spin 1/2), 2.19 eV for the Se vacancy (−, spin 1/2), 4.86 eV for Mg on Se (2−), 4.97 eV for Mg on S (2−), 5.05 eV for S on Mg (2−), 5.20 eV for Se on Mg (2−), 5.70 eV for interstitial S (2−), 6.34 eV for interstitial Se (2−), 4.06 eV for Mg on Se (−, spin 1/2), 4.10 eV for Mg on S (−, spin 1/2), 5.58 eV for interstitial S (−, spin 1/2), 5.98 eV for interstitial Se (−, spin 1/2), 6.85 eV for Se on Mg (−, spin 1/2) and 6.98 eV for S on Mg (−, spin 1/2). Where a defect costs more at a greater charge, by these energies it never takes that charge with the Fermi level in the gap. Around the Mg vacancy (2−), its nearest S (at first 2.66 Å away) moves about 0.15 Å outwards, and its 5 nearest Se (at first 2.70 to 2.77 Å away) move about 0.05 Å outwards.", "HSE06 often falls short in a gap this wide. DD-RSH-CAM, a hybrid whose exact exchange follows the crystal's screening in r²SCAN, puts the band edges 3.2 eV apart, by our DFT code and without spin–orbit coupling. With its edges in place of HSE06's, the same defects would give a p-type limit of 0.23 eV and an n-type limit of 0.03 eV. In our tests on four oxides and nitrides, published n-type limits lay within about 0.2 eV of DD-RSH-CAM's, and three p-type ones between the two hybrids'.", "S on Mg (4+), S on Mg (3+), Se on Mg (4+) and Se on Mg (3+) are left out, since each doesn't hold that charge here, and takes electrons from the valence band or from distant atoms. Mg on S (3−) and Mg on Se (3−) are left out, since each doesn't hold that charge here, and gives electrons to the conduction band or to distant atoms. Whether a defect holds a charge was tested only in PBEsol or r²SCAN, so a state that is left out might be held with the Fermi level between r²SCAN's band edge and HSE06's. The p-type limit lies beyond r²SCAN's own band edge, so such a state could pin the Fermi level sooner."]}, "run_times": {"this_property": ["Our DFT code, r²SCAN single point (12 atoms, 36 k-points): 6 s on 4 vCPUs (AMD EPYC).", "Our DFT code, HSE06 single point with band energies (12 atoms, 36 k-points, bands at 2 k-points): 66 s on 16 vCPUs (AMD EPYC).", "Our DFT code, r²SCAN single point with band energies (12 atoms, 100 k-points, bands at 4 k-points): 13 s on 4 vCPUs (AMD EPYC).", "Our DFT code, r²SCAN DFPT Γ-point phonons, permittivity and Born charges with their ground state (12 atoms, 4×4×4 k-mesh, further k-points of its own for the field's response): 51 s on 16 vCPUs (AMD EPYC).", "pydefect, finite-size charge corrections, 146 runs: 2 to 3 s each on 4 vCPUs, summing to 5.3 min.", "Our DFT code, r²SCAN DFPT permittivity and Born charges with their ground state (12 atoms, 4×4×4 k-mesh, further k-points of its own for the field's response): 27 s on 16 vCPUs (AMD EPYC).", "Our DFT code, RPA@r²SCAN dielectric matrix at one q-point with its ground state (12 atoms, 3 k-points, 1,002 empty bands, 150 eV screening cutoff): 21 s on 16 vCPUs (AMD EPYC).", "Our DFT code, DD-RSH-CAM single point (12 atoms, 36 k-points): 53 s on 16 vCPUs (AMD EPYC).", "Our DFT code, DD-RSH-CAM's screened stand-in single point with band energies (12 atoms, 36 k-points, bands at 2 k-points): 61 s on 16 vCPUs (AMD EPYC).", "Its runs, timed or not, include those on the perfect crystal, and any on an element, but not those behind its hull of competing phases."]}}